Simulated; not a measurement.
{"series": "Responses to fields and strains: AlN with n Ca on cation sites and n O on anion sites, in a cell of 48 formula units, stress-free", "what_changes": "the number n", "about": "These values are gathered from the members' own records, and the series may have further members that aren't given here. A pair of members is compared in the methods that have both. The methods disagree on it if two put it in opposite orders, each by more than any stated margin, and it's otherwise too close to tell if one is within that margin. Signs are counted likewise. A percentage is null where the mean size is within the margin. Agreement between methods doesn't show that they're right.", "quantities": [{"quantity": "the wurtzite phase's static permittivity along c", "methods_and_checks": ["DFT, for one domain at 0 K, from structures that the learned potential PET-MAD proposed. Each functional has its own relaxations. Against measurements, the static permittivity of stress-free cells in r²SCAN+rVV10 had errors of −35 to +15% (9 values) in AlN and its alloys."], "members": [{"member": "n = 0 (Al48N48)", "r²SCAN+rVV10": 9.15, "r²SCAN": 9.17, "PBEsol": 9.79, "LDA": 9.53, "HSE06": 9.15}, {"member": "n = 1 (Al47CaN47O)", "r²SCAN+rVV10": 9.32, "r²SCAN": 9.35, "PBEsol": 9.99, "LDA": 9.72, "HSE06": 9.32}, {"member": "n = 2 (Al46Ca2N46O2)", "r²SCAN+rVV10": 9.51, "r²SCAN": 9.54, "PBEsol": 10.2, "LDA": 9.92, "HSE06": 9.51}, {"member": "n = 4 (Al44Ca4N44O4)", "r²SCAN+rVV10": 9.75, "r²SCAN": 9.79, "PBEsol": 10.46, "LDA": 10.18, "HSE06": 9.75}], "agreement": {"margin": 0.05, "all methods": {"on_each_member's_sign": {"agree": 4, "disagree": 0}, "on_each_pair's_order": {"agree": 6, "disagree": 0}}, "r²SCAN against r²SCAN+rVV10": {"on_each_member's_sign": {"agree": 4, "disagree": 0}, "on_each_pair's_order": {"agree": 6, "disagree": 0}, "mean_difference": 0.03, "mean_absolute_difference_as_percent_of_the_mean_size": 0.3, "mean_absolute_difference_in_changes_between_members_as_percent_of_their_mean_size": 3.0}, "PBEsol against r²SCAN+rVV10": {"on_each_member's_sign": {"agree": 4, "disagree": 0}, "on_each_pair's_order": {"agree": 6, "disagree": 0}, "mean_difference": 0.677, "mean_absolute_difference_as_percent_of_the_mean_size": 7.2, "mean_absolute_difference_in_changes_between_members_as_percent_of_their_mean_size": 11.6}, "LDA against r²SCAN+rVV10": {"on_each_member's_sign": {"agree": 4, "disagree": 0}, "on_each_pair's_order": {"agree": 6, "disagree": 0}, "mean_difference": 0.405, "mean_absolute_difference_as_percent_of_the_mean_size": 4.3, "mean_absolute_difference_in_changes_between_members_as_percent_of_their_mean_size": 8.0}, "HSE06 against r²SCAN+rVV10": {"on_each_member's_sign": {"agree": 4, "disagree": 0}, "on_each_pair's_order": {"agree": 6, "disagree": 0}, "mean_difference": 0.0, "mean_absolute_difference_as_percent_of_the_mean_size": 0.0, "mean_absolute_difference_in_changes_between_members_as_percent_of_their_mean_size": 0.0}}}, {"quantity": "the wurtzite phase's e33, in C/m²", "methods_and_checks": ["DFT, for one domain at 0 K, from structures that the learned potential PET-MAD proposed. Each functional has its own relaxations. Against measurements, the constants e of stress-free cells in r²SCAN+rVV10 had errors of −13 to +24% (14 values) in AlN and its alloys."], "members": [{"member": "n = 0 (Al48N48)", "r²SCAN+rVV10": 1.51, "r²SCAN": 1.46, "PBEsol": 1.59, "LDA": 1.64, "HSE06": 1.53}, {"member": "n = 1 (Al47CaN47O)", "r²SCAN+rVV10": 1.55, "r²SCAN": 1.5, "PBEsol": 1.63, "LDA": 1.69, "HSE06": 1.57}, {"member": "n = 2 (Al46Ca2N46O2)", "r²SCAN+rVV10": 1.6, "r²SCAN": 1.55, "PBEsol": 1.68, "LDA": 1.75, "HSE06": 1.62}, {"member": "n = 4 (Al44Ca4N44O4)", "r²SCAN+rVV10": 1.66, "r²SCAN": 1.61, "PBEsol": 1.74, "LDA": 1.82, "HSE06": 1.67}], "agreement": {"margin": 0.015, "all methods": {"on_each_member's_sign": {"agree": 4, "disagree": 0}, "on_each_pair's_order": {"agree": 6, "disagree": 0}}, "r²SCAN against r²SCAN+rVV10": {"on_each_member's_sign": {"agree": 4, "disagree": 0}, "on_each_pair's_order": {"agree": 6, "disagree": 0}, "mean_difference": -0.05, "mean_absolute_difference_as_percent_of_the_mean_size": 3.2, "mean_absolute_difference_in_changes_between_members_as_percent_of_their_mean_size": 0.0}, "PBEsol against r²SCAN+rVV10": {"on_each_member's_sign": {"agree": 4, "disagree": 0}, "on_each_pair's_order": {"agree": 6, "disagree": 0}, "mean_difference": 0.08, "mean_absolute_difference_as_percent_of_the_mean_size": 5.1, "mean_absolute_difference_in_changes_between_members_as_percent_of_their_mean_size": 0.0}, "LDA against r²SCAN+rVV10": {"on_each_member's_sign": {"agree": 4, "disagree": 0}, "on_each_pair's_order": {"agree": 6, "disagree": 0}, "mean_difference": 0.145, "mean_absolute_difference_as_percent_of_the_mean_size": 9.2, "mean_absolute_difference_in_changes_between_members_as_percent_of_their_mean_size": 20.0}, "HSE06 against r²SCAN+rVV10": {"on_each_member's_sign": {"agree": 4, "disagree": 0}, "on_each_pair's_order": {"agree": 6, "disagree": 0}, "mean_difference": 0.0175, "mean_absolute_difference_as_percent_of_the_mean_size": 1.1, "mean_absolute_difference_in_changes_between_members_as_percent_of_their_mean_size": 6.0}}}, {"quantity": "the wurtzite phase's d33 with its plane clamped, in pm/V", "methods_and_checks": ["DFT, for one domain at 0 K, from structures that the learned potential PET-MAD proposed. Each functional has its own relaxations. Against measurements, the constants d of stress-free cells in r²SCAN+rVV10 had errors of −22 to +28% (9 values) in AlN and its alloys."], "members": [{"member": "n = 0 (Al48N48)", "r²SCAN+rVV10": 3.92, "r²SCAN": 3.81, "PBEsol": 4.48, "LDA": 4.43, "HSE06": 4.02}, {"member": "n = 1 (Al47CaN47O)", "r²SCAN+rVV10": 4.23, "r²SCAN": 4.11, "PBEsol": 4.84, "LDA": 4.79, "HSE06": 4.33}, {"member": "n = 2 (Al46Ca2N46O2)", "r²SCAN+rVV10": 4.6, "r²SCAN": 4.47, "PBEsol": 5.26, "LDA": 5.23, "HSE06": 4.69}, {"member": "n = 4 (Al44Ca4N44O4)", "r²SCAN+rVV10": 5.2, "r²SCAN": 5.04, "PBEsol": 5.98, "LDA": 5.97, "HSE06": 5.28}], "agreement": {"margin": 0.05, "all methods": {"on_each_member's_sign": {"agree": 4, "disagree": 0}, "on_each_pair's_order": {"agree": 6, "disagree": 0}}, "r²SCAN against r²SCAN+rVV10": {"on_each_member's_sign": {"agree": 4, "disagree": 0}, "on_each_pair's_order": {"agree": 6, "disagree": 0}, "mean_difference": -0.13, "mean_absolute_difference_as_percent_of_the_mean_size": 2.9, "mean_absolute_difference_in_changes_between_members_as_percent_of_their_mean_size": 3.8}, "PBEsol against r²SCAN+rVV10": {"on_each_member's_sign": {"agree": 4, "disagree": 0}, "on_each_pair's_order": {"agree": 6, "disagree": 0}, "mean_difference": 0.653, "mean_absolute_difference_as_percent_of_the_mean_size": 14.5, "mean_absolute_difference_in_changes_between_members_as_percent_of_their_mean_size": 16.9}, "LDA against r²SCAN+rVV10": {"on_each_member's_sign": {"agree": 4, "disagree": 0}, "on_each_pair's_order": {"agree": 6, "disagree": 0}, "mean_difference": 0.617, "mean_absolute_difference_as_percent_of_the_mean_size": 13.8, "mean_absolute_difference_in_changes_between_members_as_percent_of_their_mean_size": 20.2}, "HSE06 against r²SCAN+rVV10": {"on_each_member's_sign": {"agree": 4, "disagree": 0}, "on_each_pair's_order": {"agree": 6, "disagree": 0}, "mean_difference": 0.0925, "mean_absolute_difference_as_percent_of_the_mean_size": 2.1, "mean_absolute_difference_in_changes_between_members_as_percent_of_their_mean_size": 1.7}}}, {"quantity": "the wurtzite phase's thickness coupling kt², in %", "methods_and_checks": ["DFT, for one domain at 0 K, from structures that the learned potential PET-MAD proposed. Each functional has its own relaxations. Against measurements, the coupling of stress-free cells in r²SCAN+rVV10 had errors of −4 to +94% (7 values) in AlN and its alloys."], "members": [{"member": "n = 0 (Al48N48)", "r²SCAN+rVV10": 6.8, "r²SCAN": 6.4, "PBEsol": 7.6, "LDA": 7.9, "HSE06": 7.1}, {"member": "n = 1 (Al47CaN47O)", "r²SCAN+rVV10": 7.4, "r²SCAN": 7.0, "PBEsol": 8.2, "LDA": 8.6, "HSE06": 7.6}, {"member": "n = 2 (Al46Ca2N46O2)", "r²SCAN+rVV10": 8.0, "r²SCAN": 7.6, "PBEsol": 8.9, "LDA": 9.4, "HSE06": 8.3}, {"member": "n = 4 (Al44Ca4N44O4)", "r²SCAN+rVV10": 9.1, "r²SCAN": 8.6, "PBEsol": 10.1, "LDA": 10.8, "HSE06": 9.2}], "agreement": {"margin": 0.15, "all methods": {"on_each_member's_sign": {"agree": 4, "disagree": 0}, "on_each_pair's_order": {"agree": 6, "disagree": 0}}, "r²SCAN against r²SCAN+rVV10": {"on_each_member's_sign": {"agree": 4, "disagree": 0}, "on_each_pair's_order": {"agree": 6, "disagree": 0}, "mean_difference": -0.425, "mean_absolute_difference_as_percent_of_the_mean_size": 5.4, "mean_absolute_difference_in_changes_between_members_as_percent_of_their_mean_size": 4.0}, "PBEsol against r²SCAN+rVV10": {"on_each_member's_sign": {"agree": 4, "disagree": 0}, "on_each_pair's_order": {"agree": 6, "disagree": 0}, "mean_difference": 0.875, "mean_absolute_difference_as_percent_of_the_mean_size": 11.2, "mean_absolute_difference_in_changes_between_members_as_percent_of_their_mean_size": 9.3}, "LDA against r²SCAN+rVV10": {"on_each_member's_sign": {"agree": 4, "disagree": 0}, "on_each_pair's_order": {"agree": 6, "disagree": 0}, "mean_difference": 1.35, "mean_absolute_difference_as_percent_of_the_mean_size": 17.3, "mean_absolute_difference_in_changes_between_members_as_percent_of_their_mean_size": 26.7}, "HSE06 against r²SCAN+rVV10": {"on_each_member's_sign": {"agree": 4, "disagree": 0}, "on_each_pair's_order": {"agree": 6, "disagree": 0}, "mean_difference": 0.225, "mean_absolute_difference_as_percent_of_the_mean_size": 2.9, "mean_absolute_difference_in_changes_between_members_as_percent_of_their_mean_size": 9.3}}}, {"quantity": "the wurtzite phase's C33, in GPa", "methods_and_checks": ["DFT, for one domain at 0 K, from structures that the learned potential PET-MAD proposed. Each functional has its own relaxations. Against measurements, the stiffness of stress-free cells in r²SCAN+rVV10 had errors of −16 to +14% (19 values) in AlN and its alloys."], "members": [{"member": "n = 0 (Al48N48)", "r²SCAN+rVV10": 384.0, "r²SCAN": 384.0, "PBEsol": 354.0, "LDA": 371.0, "HSE06": 381.0}, {"member": "n = 1 (Al47CaN47O)", "r²SCAN+rVV10": 366.0, "r²SCAN": 366.0, "PBEsol": 336.0, "LDA": 352.0, "HSE06": 363.0}, {"member": "n = 2 (Al46Ca2N46O2)", "r²SCAN+rVV10": 348.0, "r²SCAN": 348.0, "PBEsol": 319.0, "LDA": 334.0, "HSE06": 345.0}, {"member": "n = 4 (Al44Ca4N44O4)", "r²SCAN+rVV10": 319.0, "r²SCAN": 319.0, "PBEsol": 292.0, "LDA": 305.0, "HSE06": 316.0}], "agreement": {"margin": 1.5, "all methods": {"on_each_member's_sign": {"agree": 4, "disagree": 0}, "on_each_pair's_order": {"agree": 6, "disagree": 0}}, "r²SCAN against r²SCAN+rVV10": {"on_each_member's_sign": {"agree": 4, "disagree": 0}, "on_each_pair's_order": {"agree": 6, "disagree": 0}, "mean_difference": 0.0, "mean_absolute_difference_as_percent_of_the_mean_size": 0.0, "mean_absolute_difference_in_changes_between_members_as_percent_of_their_mean_size": 0.0}, "PBEsol against r²SCAN+rVV10": {"on_each_member's_sign": {"agree": 4, "disagree": 0}, "on_each_pair's_order": {"agree": 6, "disagree": 0}, "mean_difference": -29.0, "mean_absolute_difference_as_percent_of_the_mean_size": 8.2, "mean_absolute_difference_in_changes_between_members_as_percent_of_their_mean_size": 4.7}, "LDA against r²SCAN+rVV10": {"on_each_member's_sign": {"agree": 4, "disagree": 0}, "on_each_pair's_order": {"agree": 6, "disagree": 0}, "mean_difference": -13.8, "mean_absolute_difference_as_percent_of_the_mean_size": 3.9, "mean_absolute_difference_in_changes_between_members_as_percent_of_their_mean_size": 1.4}, "HSE06 against r²SCAN+rVV10": {"on_each_member's_sign": {"agree": 4, "disagree": 0}, "on_each_pair's_order": {"agree": 6, "disagree": 0}, "mean_difference": -3.0, "mean_absolute_difference_as_percent_of_the_mean_size": 0.8, "mean_absolute_difference_in_changes_between_members_as_percent_of_their_mean_size": 0.0}}}]}